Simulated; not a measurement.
{"material": "amorphous SiO₂/largely crystalline HfO₂ with an oxide layer of 75% Zr and 25% La", "family": "dipole layers between amorphous silica and largely crystalline hafnia", "design": {"dopant": "La", "codopant": "Zr", "share": 75}, "added_cations_1e14_per_cm2": {"La": 1.81, "Zr": 5.44}, "method": "Learned potentials made this structure. NEP89 quenched the two films, and PET-MAD relaxed them, and then, with every mass set to 25 u, melted the middle of the stack at 5000 K, held it at 3200 K for 4.5 ps, cooled it to 1400 K in 9 ps and then to 100 K, and relaxed it. r²SCAN at 500 eV (PAW, Γ point, dipole correction) then relaxed it for up to 12 steps, towards 0.12 eV/Å. Atoms tagged 0 stayed where the potentials put them, and those tagged 2 moved as one body. The undoped stacks' and crystalline oxides' values were calculated beforehand in the DFT code, with the same PAW files. A threshold shift is the vacuum step of a blank, which is the same stack with a layer of HfO₂, less this stack's.", "check_against_measurements": "This method missed its check: for six elements, differences between mean shifts were 0.32 V off, where 0.25 was allowed and predicting no change gives 0.44. That supports a large change's direction, and not its size. The other quantities are unchecked. No measured shift was compared for Zr.", "limits": "There is no silicon channel, gate metal or fixed charge, and the layer was put at the interface by hand. The potentials have no explicit long-range electrostatics. PET-MAD's energies favour large dipoles more than r²SCAN's do, so it probably exaggerates differences between layers. The slab's free faces can set its gap. The melt's height is fixed by an assumed volume for each oxide, which the added thickness mostly repeats.", "note": "This is one small glass. Its step scatters from glass to glass by 0.6 to 1.2 V, depending on the layer, so only the mean of many is a prediction. A state's shares are as the DFT code divides it among the atoms, and another division would give other shares.", "zero_of_the_shifts": "The blank only adds HfO₂ to HfO₂, which should shift nothing, yet its vacuum step lies 0.26 ± 0.05 V from that of the stack with no layer, for an unknown cause. So the zero of these shifts is unsure by about that much, and those from the blank were mostly more negative than the measured ones. This layer's mean shift is negative from the blank and positive from the stack with no layer, so the calculation doesn't show which way it moves a threshold.", "threshold_shift_of_all_cells_V": {"mean": -0.254, "standard_error": 0.067, "cells": 128, "mean_from_the_stack_with_no_layer": 0.01}, "r2SCAN": {"vacuum_step_hafnia_less_silica_eV": -2.11, "slab_gap_eV": 3.733, "highest_filled_state_shares": {"O": 0.96, "Si": 0.0, "Hf": 0.02, "Zr": 0.02, "La": 0.0}, "lowest_empty_state_shares": {"O": 0.4, "Si": 0.0, "Hf": 0.49, "Zr": 0.1, "La": 0.0}, "threshold_shift_V": 0.745, "largest_force_left_eV_per_angstrom": 0.082, "dopants": {"La": {"effective_coordination_number": 4.55, "oxygen_bond_angstrom": 2.406, "share_of_its_oxygens_on_Si": 0.56, "share_of_its_oxygens_on_Hf": 0.33}, "Zr": {"effective_coordination_number": 4.88, "oxygen_bond_angstrom": 2.061, "share_of_its_oxygens_on_Si": 0.35, "share_of_its_oxygens_on_Hf": 0.52}}, "Si_O_Si_bridges": 41, "oxygens_on_one_Si": 14, "O_O_bonds": 0}, "structure_from_the_learned_potentials": {"cell_angstrom": [10.5, 10.5, 29.0], "elements": "O O O O O Si Si O Si Si Si Si O O O O O O Si O O O Si O Si Si O Si Si O O O O O O Si O O O O Si O O O O Si Si Si O O O Si Si Si O O O O O O O Si O O O Si O O Si Si O O Hf O O O Hf Hf O O O O Hf O O Hf O O Hf O Hf O O O Hf O O O O O Hf Hf O O O O O O O Hf O O O O O O O Hf Hf Hf Hf O O O O O Hf O O Hf Hf O O Hf Hf O O Hf Hf O Hf Hf O O Zr Zr O O O O O Zr O La Zr O O O O O O O Zr La O Zr O", "tags": "00011101110100101100001110110011101000110001010010101100001001111000111112211211212111211122221112222112222221121112112221112222221211211211122111111111111111111111111", "positions_angstrom": [[0.65, 7.372, 8.573], [7.923, 1.244, 8.801], [8.606, 9.774, 5.788], [1.662, 0.91, 17.61], [0.463, 0.842, 11.365], [7.607, 6.975, 9.979], [7.054, 9.508, 6.231], [6.354, 7.82, 10.522], [8.532, 2.687, 9.047], [4.9, 7.842, 11.271], [3.577, 5.791, 7.163], [1.972, 9.416, 14.318], [9.646, 9.429, 8.096], [1.666, 3.479, 5.236], [8.913, 7.893, 10.039], [0.365, 2.667, 7.334], [1.962, 3.656, 12.986], [1.775, 5.414, 10.992], [6.63, 6.561, 6.966], [2.725, 1.775, 6.858], [2.504, 6.864, 6.564], [7.392, 6.573, 8.411], [1.014, 1.25, 16.137], [9.596, 9.414, 12.565], [7.128, 2.829, 13.969], [6.426, 0.661, 8.539], [5.705, 0.592, 9.966], [8.443, 4.324, 11.51], [10.016, 9.482, 6.528], [9.395, 3.806, 5.464], [10.018, 2.334, 9.513], [7.938, 5.792, 11.058], [4.014, 1.42, 11.808], [0.58, 0.2, 6.345], [6.032, 10.434, 12.648], [1.262, 1.297, 7.348], [8.175, 3.65, 7.777], [7.003, 2.709, 5.537], [7.874, 3.366, 10.35], [3.862, 6.937, 10.454], [0.353, 3.848, 6.188], [1.536, 0.612, 8.776], [5.041, 6.431, 7.255], [1.712, 2.885, 10.532], [3.737, 4.37, 6.418], [0.449, 9.789, 11.825], [5.783, 1.675, 5.847], [3.136, 2.977, 5.852], [10.062, 4.208, 11.727], [4.432, 2.27, 5.12], [2.028, 0.42, 15.077], [7.929, 3.869, 6.19], [3.195, 5.519, 10.186], [0.854, 1.594, 10.016], [6.676, 9.743, 7.804], [6.801, 7.912, 6.061], [5.627, 1.62, 7.481], [6.175, 0.134, 5.405], [8.53, 7.985, 15.699], [0.434, 5.36, 6.804], [0.163, 8.031, 6.111], [10.205, 8.454, 9.283], [0.664, 9.017, 10.43], [5.161, 7.336, 12.772], [1.769, 9.609, 12.742], [0.928, 6.899, 7.017], [2.892, 5.455, 8.595], [7.207, 5.324, 6.08], [5.02, 0.217, 11.414], [1.164, 4.033, 11.583], [4.191, 4.368, 10.788], [5.559, 2.632, 13.708], [8.528, 2.648, 19.485], [1.514, 0.34, 21.868], [10.258, 8.445, 23.878], [6.632, 6.899, 20.369], [5.223, 5.365, 19.721], [3.261, 1.756, 22.351], [0.189, 9.5, 19.895], [6.239, 6.308, 18.132], [6.762, 0.387, 23.822], [1.595, 3.338, 18.369], [10.259, 7.005, 22.354], [6.224, 6.008, 15.707], [3.436, 3.106, 16.196], [8.423, 6.084, 19.493], [5.01, 8.12, 22.064], [8.318, 8.025, 18.55], [1.459, 0.589, 19.588], [6.597, 9.68, 20.104], [5.01, 9.593, 23.453], [8.521, 5.591, 21.868], [3.26, 0.387, 23.824], [8.507, 8.117, 22.066], [3.573, 2.781, 18.208], [3.011, 1.725, 20.127], [5.834, 8.556, 15.279], [6.756, 8.446, 23.88], [5.01, 2.871, 22.061], [6.762, 5.636, 23.823], [5.011, 4.342, 23.451], [1.49, 4.313, 20.102], [5.374, 8.997, 18.001], [10.263, 5.636, 23.828], [3.261, 5.638, 23.826], [3.261, 8.447, 23.878], [8.522, 0.34, 21.868], [1.513, 5.59, 21.869], [10.263, 0.385, 23.826], [0.08, 4.289, 17.408], [5.041, 4.145, 18.032], [8.511, 2.868, 22.066], [3.483, 4.266, 19.95], [10.098, 7.075, 20.296], [7.49, 3.426, 15.475], [1.51, 8.118, 22.067], [7.201, 4.409, 19.537], [1.388, 7.796, 19.42], [3.259, 7.007, 22.353], [6.758, 7.007, 22.354], [1.511, 9.592, 23.453], [0.843, 8.174, 17.626], [1.345, 5.822, 18.825], [8.525, 0.488, 18.761], [5.015, 0.344, 21.868], [10.262, 3.195, 23.875], [8.511, 9.591, 23.453], [6.759, 3.197, 23.877], [1.513, 2.868, 22.064], [1.513, 4.341, 23.453], [8.666, 9.413, 19.958], [3.263, 3.196, 23.877], [3.656, 7.009, 20.095], [6.801, 4.545, 17.102], [6.76, 1.758, 22.352], [8.749, 5.484, 17.479], [10.053, 0.575, 15.956], [8.514, 4.342, 23.452], [6.396, 0.607, 18.576], [6.805, 1.82, 20.251], [8.34, 1.543, 16.284], [10.262, 1.755, 22.351], [5.012, 5.592, 21.867], [4.596, 1.096, 17.816], [2.462, 4.446, 15.115], [10.391, 7.395, 16.124], [9.446, 2.713, 17.607], [7.087, 2.452, 17.79], [0.534, 5.465, 15.815], [10.376, 1.825, 20.255], [7.758, 3.844, 12.886], [4.739, 8.779, 19.87], [0.872, 2.875, 15.837], [7.745, 9.441, 13.705], [4.621, 6.821, 14.649], [3.429, 8.829, 14.666], [9.849, 4.366, 19.613], [7.888, 1.39, 14.231], [2.813, 9.411, 19.64], [4.257, 9.314, 11.146], [4.04, 4.9, 13.824], [6.976, 0.096, 16.57], [4.051, 3.314, 12.438], [4.694, 0.13, 15.535], [0.791, 8.441, 14.796], [6.844, 7.828, 16.875], [3.117, 6.174, 15.806]]}, "structure_after_r2SCAN": {"cell_angstrom": [10.5, 10.5, 29.0], "elements": "O O O O O Si Si O Si Si Si Si O O O O O O Si O O O Si O Si Si O Si Si O O O O O O Si O O O O Si O O O O Si Si Si O O O Si Si Si O O O O O O O Si O O O Si O O Si Si O O Hf O O O Hf Hf O O O O Hf O O Hf O O Hf O Hf O O O Hf O O O O O Hf Hf O O O O O O O Hf O O O O O O O Hf Hf Hf Hf O O O O O Hf O O Hf Hf O O Hf Hf O O Hf Hf O Hf Hf O O Zr Zr O O O O O Zr O La Zr O O O O O O O Zr La O Zr O", "tags": "00011101110100101100001110110011101000110001010010101100001001111000111112211211212111211122221112222112222221121112112221112222221211211211122111111111111111111111111", "positions_angstrom": [[0.65, 7.372, 8.573], [7.923, 1.244, 8.801], [8.606, 9.774, 5.788], [1.602, 1.058, 17.53], [0.594, 0.902, 11.376], [7.586, 7.036, 9.957], [7.054, 9.508, 6.231], [6.334, 7.877, 10.515], [8.53, 2.686, 9.046], [4.854, 7.922, 11.215], [3.577, 5.791, 7.163], [1.886, 9.469, 14.317], [9.646, 9.429, 8.096], [1.666, 3.479, 5.236], [8.902, 7.937, 10.034], [0.365, 2.667, 7.334], [1.928, 3.704, 12.927], [1.794, 5.498, 10.987], [6.63, 6.561, 6.966], [2.725, 1.775, 6.858], [2.504, 6.864, 6.564], [7.392, 6.573, 8.411], [0.942, 1.361, 16.059], [9.597, 9.539, 12.509], [7.141, 2.993, 13.92], [6.426, 0.661, 8.539], [5.728, 0.631, 9.981], [8.453, 4.39, 11.453], [10.016, 9.482, 6.528], [9.395, 3.806, 5.464], [10.01, 2.318, 9.526], [7.914, 5.834, 10.998], [3.988, 1.516, 11.772], [0.58, 0.2, 6.345], [5.957, 10.536, 12.699], [1.262, 1.297, 7.348], [8.175, 3.65, 7.777], [7.003, 2.709, 5.537], [7.875, 3.37, 10.354], [3.829, 7.058, 10.338], [0.353, 3.848, 6.188], [1.536, 0.612, 8.776], [5.041, 6.431, 7.255], [1.719, 2.977, 10.443], [3.737, 4.37, 6.418], [0.481, 9.844, 11.793], [5.783, 1.675, 5.847], [3.136, 2.977, 5.852], [10.069, 4.29, 11.64], [4.432, 2.27, 5.12], [1.936, 0.504, 15.007], [7.929, 3.869, 6.19], [3.201, 5.608, 10.166], [0.888, 1.638, 9.994], [6.676, 9.743, 7.804], [6.801, 7.912, 6.061], [5.627, 1.62, 7.481], [6.175, 0.134, 5.405], [8.44, 8.13, 15.628], [0.434, 5.36, 6.804], [0.163, 8.031, 6.111], [10.208, 8.463, 9.279], [0.667, 9.047, 10.412], [5.02, 7.382, 12.715], [1.778, 9.582, 12.726], [0.928, 6.899, 7.017], [2.892, 5.455, 8.595], [7.207, 5.324, 6.08], [5.0, 0.302, 11.415], [1.166, 4.1, 11.516], [4.23, 4.496, 10.782], [5.581, 2.795, 13.628], [8.457, 2.812, 19.418], [1.432, 0.495, 21.778], [10.177, 8.6, 23.788], [6.537, 7.066, 20.284], [5.125, 5.511, 19.631], [3.18, 1.912, 22.262], [0.116, 9.655, 19.83], [6.167, 6.46, 18.058], [6.681, 0.542, 23.733], [1.53, 3.488, 18.272], [10.178, 7.16, 22.265], [6.156, 6.135, 15.644], [3.371, 3.17, 16.097], [8.346, 6.241, 19.414], [4.928, 8.275, 21.975], [8.237, 8.184, 18.464], [1.396, 0.718, 19.502], [6.517, 9.834, 20.008], [4.929, 9.748, 23.363], [8.44, 5.746, 21.779], [3.179, 0.542, 23.735], [8.426, 8.272, 21.977], [3.503, 2.923, 18.101], [2.899, 1.906, 20.056], [5.777, 8.676, 15.18], [6.675, 8.601, 23.791], [4.929, 3.026, 21.971], [6.68, 5.791, 23.734], [4.929, 4.498, 23.362], [1.417, 4.406, 20.031], [5.287, 9.132, 17.89], [10.182, 5.791, 23.738], [3.179, 5.793, 23.736], [3.18, 8.602, 23.789], [8.44, 0.495, 21.779], [1.431, 5.745, 21.779], [10.181, 0.54, 23.736], [0.016, 4.426, 17.33], [4.966, 4.292, 17.942], [8.429, 3.024, 21.976], [3.407, 4.411, 19.876], [10.009, 7.24, 20.209], [7.444, 3.58, 15.433], [1.428, 8.273, 21.978], [7.128, 4.568, 19.447], [1.32, 7.921, 19.343], [3.178, 7.163, 22.264], [6.677, 7.162, 22.265], [1.429, 9.748, 23.364], [0.77, 8.32, 17.567], [1.265, 5.953, 18.785], [8.454, 0.64, 18.673], [4.934, 0.499, 21.778], [10.181, 3.351, 23.786], [8.43, 9.746, 23.364], [6.677, 3.352, 23.788], [1.432, 3.023, 21.974], [1.432, 4.497, 23.363], [8.601, 9.566, 19.865], [3.181, 3.351, 23.788], [3.578, 7.147, 20.008], [6.74, 4.698, 17.037], [6.678, 1.914, 22.263], [8.696, 5.662, 17.399], [9.976, 0.691, 15.923], [8.432, 4.497, 23.363], [6.323, 0.768, 18.498], [6.734, 1.975, 20.174], [8.282, 1.685, 16.239], [10.18, 1.91, 22.262], [4.93, 5.748, 21.777], [4.522, 1.232, 17.768], [2.382, 4.529, 15.038], [10.272, 7.497, 16.109], [9.361, 2.878, 17.54], [7.013, 2.598, 17.725], [0.463, 5.593, 15.742], [10.32, 1.995, 20.171], [7.812, 4.013, 12.88], [4.681, 8.904, 19.757], [0.794, 2.983, 15.758], [7.777, 9.614, 13.687], [4.535, 6.918, 14.602], [3.322, 8.87, 14.734], [9.768, 4.521, 19.542], [7.91, 1.564, 14.176], [2.749, 9.555, 19.55], [4.236, 9.406, 11.129], [3.957, 4.996, 13.779], [6.895, 0.246, 16.485], [4.039, 3.413, 12.397], [4.624, 0.211, 15.457], [0.661, 8.548, 14.781], [6.762, 7.971, 16.793], [3.073, 6.216, 15.792]]}, "run_times": ["melt and quench of 2 cells with the learned potential PET-MAD, 64 runs (167 atoms): 2,457 to 5,868 s each on 4 vCPUs (AMD EPYC, Intel Xeon).", "r²SCAN relaxation, 128 runs (167 atoms): 83 to 925 s each on 16 vCPUs (AMD EPYC, Intel Xeon).", "HSE06 single point, 4 runs (167 atoms): 431 to 597 s each on 16 vCPUs (AMD EPYC)."]}